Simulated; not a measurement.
{"formula": "SrAl2O4", "space_group": "C2", "property": "surface energy and band edges", "of": {"face": "(1 1 -2)", "terminations": ["2 O, with Al at 0.41 Å beneath it as cut", "O, with Al at 0.55 Å beneath it as cut"]}, "method": {"name": "r²SCAN on a slab", "program": "dft"}, "notes": ["The cut breaks 8.1 Sr–O (2.55 to 2.96 Å) and 6.4 Al–O (1.74 to 1.75 Å) bonds per nm², for the two new faces together.", "The slab's two sides differ, so its energy and stress are their means, and any pair of numbers is in the order of the terminations.", "The slab is bare and stoichiometric. A learned potential (PET-OMat) chose its cut.", "The remaining notes are on the crystal's structure and ground state.", "The gap in r²SCAN is typically 20 to 30% too narrow, by our tests."], "caution": "Some of these results are doubtful; see the notes after them.", "structure": {"cell": {"a": 8.974, "b": 5.069, "c": 8.502, "beta": 93.64}, "sites": [["Sr", "4c", 0.0126, 0, 0.2413], ["Al", "4c", 0.1659, 0.4799, 0.5529], ["Al", "4c", 0.1671, 0.5339, 0.9437], ["O", "2a", 0, 0.6722, 0], ["O", "2b", 0, 0.3044, 0.5], ["O", "4c", 0.1667, 0.6128, 0.7434], ["O", "4c", 0.1735, 0.1909, 0.9699], ["O", "4c", 0.1867, 0.7507, 0.4295]], "relaxed_in": "r²SCAN", "starting_structure": "a calculated one from the Materials Project", "slab": {"atoms": 84, "thickness_A": 18.6, "surface_cell": {"a": 5.15, "b": 12.06, "gamma": 91.4}}}, "values": {"mean_surface_energy_J_per_m2": null, "ionisation_energy_eV": null, "electron_affinity_eV": null}, "ground_state": {"method": "r²SCAN", "program": "dft", "energy_above_hull_meV_per_atom": 15, "magnetic_order": "none"}, "notes_on_the_results": {"notes": ["As cut, the slab has an electric field inside, from a polar cut or from charge that passes between its sides, and it wasn't relaxed. Another termination of this face needn't have one. Such a field tilts a slab's levels, and makes its energy depend on its thickness. So its figures are unreliable, and none is given as a value.", "The remaining notes are on the crystal's structure and ground state.", "The crystal lies 15 meV per atom above another structure of this formula, a measured one (COD 2002284) in space group P2_1."], "on_the_method": {"known_error": "None applies, since it gives no value."}}, "run_times": {"this_property": ["The learned potential PET-OMat, first guess at the structure, which DFT may not use (14 atoms): 8 s on 4 vCPUs (AMD EPYC).", "The learned potential PET-OMat, screening and relaxations of candidate slabs, 4 runs (at most 128 atoms): from 4.1 min (1 face) to 18 min (13 faces) on 16 vCPUs (AMD EPYC), summing to 32 min.", "r²SCAN single point, 16 runs: from 10 s (28 atoms, 16 k-points, cell with vacuum) to 4.4 min (70 atoms, 77 k-points, cell with vacuum) on 16 vCPUs (AMD EPYC), summing to 14 min.", "r²SCAN single point, 6 runs: from 11 s (14 atoms, 48 k-points) to 18 s (14 atoms, 72 k-points) on 4 vCPUs (AMD EPYC), summing to 89 s.", "r²SCAN relaxation in a fixed cell, 6 runs (cell with vacuum): from 15 s (28 atoms, 16 k-points, 7 steps) to 78 s (70 atoms, 8 k-points, 10 steps) on 16 vCPUs (AMD EPYC), summing to 3.3 min.", "r²SCAN single point with band energies, 3 runs (cell with vacuum): from 46 s (42 atoms, 16 k-points, bands at 38 k-points) to 92 s (70 atoms, 12 k-points, bands at 29 k-points) on 16 vCPUs (AMD EPYC), summing to 3.1 min.", "r²SCAN single point with band energies, 2 runs (14 atoms, bands at 1 k-point): 9 s (30 k-points) and 11 s (48 k-points) on 4 vCPUs (AMD EPYC).", "HSE06 single point with band energies (14 atoms, 30 k-points, bands at 4 k-points): 15 s on 16 vCPUs (AMD EPYC).", "HSE06 single point, 3 runs (cell with vacuum): from 15 s (28 atoms, 9 k-points) to 42 s (42 atoms, 6 k-points) on 16 vCPUs (AMD EPYC), summing to 80 s.", "Together these used 15 vCPU-hours.", "These runs were for 5 cuts of its faces together."]}}